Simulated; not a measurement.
{"formula": "Cr4As3", "space_group": "Cm", "property": "Bader charges", "method": {"name": "r²SCAN, with Bader's analysis of the density", "program": "our DFT code", "known_error": "In our tests on over 100 crystals, our DFT code's and VASP's mean charges of an element differed by 0.01 e in the median, and by about 0.3 e at most, in perchlorates, where our DFT code's match a calculation with all the electrons."}, "notes": ["Sites are numbered by element in the order of the structure's list, and are given only where an element's atoms differ by 0.05 e or more.", "A Bader charge is not an oxidation state: in a salt it's usually smaller, and in an alloy it also counts how the atoms share the space.", "Our own script averages the atoms' charges, and gives any maximum of the density on a bond between two like atoms of a non-metal or metalloid to those atoms.", "Electrons between the atoms, as in an electride, count as an atom's unless the density has a maximum there.", "The remaining notes are on the crystal's structure and ground state.", "r²SCAN puts the magnetic metals Cr, Fe and Co too low in energy beside many of their compounds, so one that has been made can seem unstable, most of all where that element is among its competing phases.", "r²SCAN can give a metal moments that are too large, or that the real one lacks, and can choose the wrong order.", "r²SCAN's large moments on Cr made several metals' volumes over 5% too large in our tests."], "caution": "The crystal's structure or ground state is in some doubt; see the notes after the results.", "structure": {"cell": {"a": 13.219, "b": 3.666, "c": 9.671, "beta": 103.65}, "sites": [["Cr", "2a", 0, 0, 0], ["Cr", "2a", 0.0006, 0, 0.5097], ["Cr", "2a", 0.2229, 0, 0.6539], ["Cr", "2a", 0.3509, 0, 0.0442], ["Cr", "2a", 0.4364, 0, 0.7726], ["Cr", "2a", 0.5668, 0, 0.214], ["Cr", "2a", 0.6567, 0, 0.9545], ["Cr", "2a", 0.7756, 0, 0.3351], ["As", "2a", 0.0716, 0, 0.7779], ["As", "2a", 0.1889, 0, 0.1516], ["As", "2a", 0.3604, 0, 0.5063], ["As", "2a", 0.6364, 0, 0.4848], ["As", "2a", 0.8137, 0, 0.8388], ["As", "2a", 0.936, 0, 0.2311]], "relaxed_in": "r²SCAN", "starting_structure": "a calculated one from the Alexandria database"}, "values": {"mean_charges_e": {"Cr": 0.85, "As": -1.14}, "charges_of_unlike_sites_e": {"Cr1": 0.57, "Cr2": 1.0, "Cr3": 1.0, "Cr4": 0.81, "Cr5": 0.83, "Cr6": 0.8, "Cr7": 0.84, "Cr8": 0.98, "As1": -1.18, "As2": -1.26, "As3": -1.03, "As4": -1.0, "As5": -1.25, "As6": -1.11}, "mean_basin_volumes_Å3": {"Cr": 11.7, "As": 22.3}}, "ground_state": {"method": "r²SCAN", "program": "our DFT code", "energy_above_hull_meV_per_atom": 40, "magnetic_order": "antiferromagnetic"}, "notes_on_the_results": {"notes": ["The remaining notes are on the crystal's structure and ground state.", "The crystal's relaxation began in space group C2/m with 14 atoms in the primitive cell, and didn't keep that symmetry.", "An estimate puts this formula's other structure higher. It rests on a stored DFT result in our DFT code's r²SCAN.", "Against the structure on which the magnetic orders were first compared, the lowest one's relaxation strains the crystal by up to 3.5% and shifts atoms by up to 0.11 Å."]}, "run_times": {"this_property": ["Our DFT code, r²SCAN single point with Bader charges (28 atoms, 216 k-points, spin-polarised): 8.9 min on 16 vCPUs (Intel Xeon)."]}}